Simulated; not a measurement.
{"material": "Cu(001) on OsO₂(101) (rutile structure)", "family": "metal films on metallic oxides", "design": {"metal": "Cu(001)", "substrate": "OsO2(101)"}, "interface": "Cu(001) on OsO₂(101) (rutile structure)", "metal_structure": "fcc", "model": "A clean film on a clean face, at 0 K. It is strained to a common cell with at least six of its atoms to a layer, and never to a smaller one or a multiple of that, even where the two lattices match, so it usually meets the face at many different sites. The work of adhesion is the work to part them, or twice the metal's surface energy if that is less. The contact angle follows from it by the Young–Dupré equation.", "method": "r²SCAN+rVV10 with PAW at 450 eV, in the DFT code. The learned potential PET-MAD searched for the face's reconstruction and the film's placing, and DFT relaxed the lowest that it found, with the ceramic's lower half held and the film's outer layers rigid. There is no dipole correction. Each material's crystal and surface energy, and an insulator's band edges, were calculated once beforehand, and aren't among this design's timed runs.", "check_against_measurements": {"summary": "No measurement of wetting was found for these crystals, so the values are unchecked. On insulating oxides and halides, the same method's changes were 0.73 J/m² off, against 0.84 for predicting none.", "properties": {}}, "known_limit": "There is no Hubbard U, and no spin unless the metal is a magnet, so the oxide's metal ions at the cut face may be poorly described.", "work_of_adhesion_J_per_m2": 1.99, "work_to_part_J_per_m2": 1.99, "work_to_part_before_sides_relax_J_per_m2": 2.43, "work_to_part_by_PET_MAD_J_per_m2": 1.46, "given_back_as_sides_relax_J_per_m2": {"film": 0.09, "ceramic": 0.35}, "contact_angle_degrees": 91, "metal_surface_energy_J_per_m2": 2.02, "ceramic_surface_energy_mean_of_both_faces_J_per_m2": 1.96, "first_layer_above_highest_ceramic_atom_angstrom": 1.64, "first_layer_to_nearest_ceramic_atom": {"Cu–O": {"least_angstrom": 1.91, "mean_angstrom": 2.23, "film_atoms": 12, "film_atoms_near_the_least": 9, "near_means_within_angstrom": 0.35}, "Cu–Os": {"least_angstrom": 2.57, "mean_angstrom": 2.74, "film_atoms": 12, "film_atoms_near_the_least": 9, "near_means_within_angstrom": 0.35}}, "in_the_top_angstrom_of_a_cell_of_the_bare_face": "2 O and 2 Os", "area_angstrom2": 73.2, "film_principal_strains": [0.023, -0.0596], "angle_as_laid_between_film_shortest_in_plane_bond_and_face_shortest_repeat_degrees": 22.3, "k_mesh": [5, 2, 1], "crystals": ["OsO₂ is indexed in P42/mnm, with a = 4.453 Å, c = 3.190 Å, as DFT relaxed it. It started from the Crystallography Open Database's entry 9007542, which PET-MAD relaxed first."], "structure_relaxed_by_PET_MAD": {"cell_angstrom": [[-5.478, 0.0, 0.0], [0.0, -13.36, 0.0], [0.0, 0.0, 27.356]], "elements": ["O", "O", "O", "O", "O", "O", "Os", "Os", "Os", "Os", "Os", "Os", "O", "O", "O", "O", "O", "O", "O", "O", "O", "O", "O", "O", "Os", "Os", "Os", "Os", "Os", "Os", "O", "O", "O", "O", "O", "O", "O", "O", "O", "O", "O", "O", "Os", "Os", "Os", "Os", "Os", "Os", "O", "O", "O", "O", "O", "O", "O", "O", "O", "O", "O", "O", "Os", "Os", "Os", "Os", "Os", "Os", "O", "O", "O", "O", "O", "O", "Cu", "Cu", "Cu", "Cu", "Cu", "Cu", "Cu", "Cu", "Cu", "Cu", "Cu", "Cu", "Cu", "Cu", "Cu", "Cu", "Cu", "Cu", "Cu", "Cu", "Cu", "Cu", "Cu", "Cu", "Cu", "Cu", "Cu", "Cu", "Cu", "Cu", "Cu", "Cu", "Cu", "Cu", "Cu", "Cu", "Cu", "Cu", "Cu", "Cu", "Cu", "Cu", "Cu", "Cu", "Cu", "Cu", "Cu", "Cu"], "positions_angstrom": [[-4.858, -5.778, 5.5], [-4.858, -1.325, 5.5], [-4.858, -10.231, 5.5], [-2.119, -5.355, 5.5], [-2.119, -0.902, 5.5], [-2.119, -9.808, 5.5], [-3.634, -9.009, 6.219], [-3.634, -4.556, 6.219], [-3.634, -0.103, 6.219], [-0.895, -6.577, 6.219], [-0.895, -2.124, 6.219], [-0.895, -11.03, 6.219], [-2.558, -7.563, 7.008], [-2.558, -3.11, 7.008], [-2.558, -12.016, 7.008], [-5.298, -8.023, 7.008], [-5.298, -3.57, 7.008], [-5.298, -12.476, 7.008], [-1.22, -5.833, 8.004], [-1.22, -1.38, 8.004], [-1.22, -10.286, 8.004], [-3.959, -5.3, 8.004], [-3.959, -0.847, 8.004], [-3.959, -9.753, 8.004], [-0.093, -8.896, 8.779], [-0.093, -4.443, 8.779], [-0.093, -13.349, 8.779], [-2.832, -6.69, 8.779], [-2.832, -2.237, 8.779], [-2.832, -11.144, 8.779], [-4.458, -7.534, 9.588], [-4.458, -3.08, 9.588], [-4.458, -11.987, 9.588], [-1.719, -8.052, 9.588], [-1.719, -3.599, 9.588], [-1.719, -12.506, 9.588], [-3.037, -5.828, 10.577], [-3.042, -1.374, 10.576], [-3.032, -10.284, 10.577], [-0.304, -5.31, 10.574], [-0.3, -0.847, 10.578], [-0.295, -9.757, 10.58], [-1.913, -8.906, 11.388], [-1.92, -4.448, 11.393], [-1.915, -0.003, 11.389], [-4.653, -6.692, 11.373], [-4.664, -2.22, 11.399], [-4.649, -11.128, 11.397], [-0.788, -7.522, 12.152], [-0.804, -3.055, 12.135], [-0.778, -11.972, 12.174], [-3.526, -8.073, 12.135], [-3.536, -3.608, 12.159], [-3.542, -12.534, 12.147], [-4.855, -5.857, 13.134], [-4.895, -1.377, 13.196], [-4.84, -10.261, 13.186], [-2.124, -5.274, 13.188], [-2.145, -0.896, 13.14], [-2.121, -9.747, 13.164], [-3.721, -8.898, 14.037], [-3.806, -4.487, 13.986], [-3.731, -13.382, 13.995], [-0.974, -6.638, 13.996], [-1.07, -2.243, 14.027], [-0.998, -11.103, 14.003], [-2.537, -7.506, 14.63], [-2.683, -3.084, 14.73], [-2.518, -12.049, 14.575], [-5.335, -8.073, 14.718], [-5.388, -3.63, 14.607], [-5.255, -12.456, 14.719], [-2.836, -4.402, 16.373], [-0.384, -3.189, 16.451], [-3.506, -1.97, 16.175], [-1.959, -6.622, 16.395], [-5.169, -5.525, 16.212], [-3.282, -9.975, 16.371], [-1.048, -8.986, 16.214], [-4.257, -7.77, 16.438], [-2.351, -12.184, 16.491], [-0.019, -11.078, 16.404], [-1.317, -14.364, 16.382], [-4.631, -13.306, 16.461], [-4.366, -3.837, 18.234], [-2.094, -2.715, 18.205], [0.229, -1.604, 18.224], [-3.534, -6.065, 18.188], [-1.199, -4.944, 18.181], [-4.884, -9.402, 18.215], [-2.581, -8.296, 18.204], [-0.336, -7.173, 18.211], [-3.941, -11.614, 18.267], [-1.653, -10.5, 18.211], [-3.007, -13.856, 18.22], [-0.742, -12.735, 18.27], [-2.797, -4.387, 20.075], [-0.515, -3.274, 20.075], [-3.71, -2.161, 20.075], [-1.884, -6.614, 20.075], [-5.08, -5.501, 20.075], [-3.254, -9.954, 20.075], [-0.971, -8.841, 20.075], [-4.167, -7.727, 20.075], [-2.341, -12.18, 20.075], [-0.058, -11.067, 20.075], [-1.428, -14.407, 20.075], [-4.623, -13.294, 20.075], [-4.395, -3.831, 21.856], [-2.112, -2.718, 21.856], [0.17, -1.604, 21.856], [-3.482, -6.057, 21.856], [-1.2, -4.944, 21.856], [-4.852, -9.397, 21.856], [-2.569, -8.284, 21.856], [-0.286, -7.171, 21.856], [-3.939, -11.624, 21.856], [-1.656, -10.51, 21.856], [-3.026, -13.85, 21.856], [-0.743, -12.737, 21.856]]}, "structure_relaxed_by_DFT": {"cell_angstrom": [[-5.478, 0.0, 0.0], [0.0, -13.36, 0.0], [0.0, 0.0, 27.356]], "elements": ["O", "O", "O", "O", "O", "O", "Os", "Os", "Os", "Os", "Os", "Os", "O", "O", "O", "O", "O", "O", "O", "O", "O", "O", "O", "O", "Os", "Os", "Os", "Os", "Os", "Os", "O", "O", "O", "O", "O", "O", "O", "O", "O", "O", "O", "O", "Os", "Os", "Os", "Os", "Os", "Os", "O", "O", "O", "O", "O", "O", "O", "O", "O", "O", "O", "O", "Os", "Os", "Os", "Os", "Os", "Os", "O", "O", "O", "O", "O", "O", "Cu", "Cu", "Cu", "Cu", "Cu", "Cu", "Cu", "Cu", "Cu", "Cu", "Cu", "Cu", "Cu", "Cu", "Cu", "Cu", "Cu", "Cu", "Cu", "Cu", "Cu", "Cu", "Cu", "Cu", "Cu", "Cu", "Cu", "Cu", "Cu", "Cu", "Cu", "Cu", "Cu", "Cu", "Cu", "Cu", "Cu", "Cu", "Cu", "Cu", "Cu", "Cu", "Cu", "Cu", "Cu", "Cu", "Cu", "Cu"], "positions_angstrom": [[-4.858, -5.778, 5.5], [-4.858, -1.325, 5.5], [-4.858, -10.231, 5.5], [-2.119, -5.355, 5.5], [-2.119, -0.902, 5.5], [-2.119, -9.808, 5.5], [-3.634, -9.009, 6.219], [-3.634, -4.556, 6.219], [-3.634, -0.103, 6.219], [-0.895, -6.577, 6.219], [-0.895, -2.124, 6.219], [-0.895, -11.03, 6.219], [-2.558, -7.563, 7.008], [-2.558, -3.11, 7.008], [-2.558, -12.016, 7.008], [-5.298, -8.023, 7.008], [-5.298, -3.57, 7.008], [-5.298, -12.476, 7.008], [-1.22, -5.833, 8.004], [-1.22, -1.38, 8.004], [-1.22, -10.286, 8.004], [-3.959, -5.3, 8.004], [-3.959, -0.847, 8.004], [-3.959, -9.753, 8.004], [-0.093, -8.896, 8.779], [-0.093, -4.443, 8.779], [-0.093, -13.349, 8.779], [-2.832, -6.69, 8.779], [-2.832, -2.237, 8.779], [-2.832, -11.144, 8.779], [-4.458, -7.534, 9.588], [-4.458, -3.08, 9.588], [-4.458, -11.987, 9.588], [-1.719, -8.052, 9.588], [-1.719, -3.599, 9.588], [-1.719, -12.506, 9.588], [-3.053, -5.834, 10.583], [-3.059, -1.378, 10.583], [-3.047, -10.286, 10.582], [-0.319, -5.305, 10.58], [-0.315, -0.843, 10.584], [-0.308, -9.755, 10.584], [-1.94, -8.908, 11.388], [-1.949, -4.452, 11.399], [-1.942, -0.003, 11.387], [-4.685, -6.691, 11.377], [-4.698, -2.223, 11.398], [-4.674, -11.129, 11.398], [-0.832, -7.525, 12.143], [-0.851, -3.059, 12.129], [-0.816, -11.97, 12.173], [-3.564, -8.072, 12.138], [-3.58, -3.611, 12.156], [-3.584, -12.534, 12.144], [-4.933, -5.861, 13.14], [-4.954, -1.377, 13.196], [-4.899, -10.271, 13.19], [-2.194, -5.281, 13.2], [-2.193, -0.874, 13.152], [-2.177, -9.742, 13.169], [-3.79, -8.904, 14.025], [-3.869, -4.495, 13.977], [-3.793, -13.381, 13.996], [-1.037, -6.641, 14.02], [-1.121, -2.219, 14.035], [-1.073, -11.111, 14.002], [-2.611, -7.519, 14.617], [-2.728, -3.113, 14.722], [-2.607, -12.035, 14.595], [-5.394, -8.066, 14.725], [-5.432, -3.593, 14.587], [-5.319, -12.448, 14.728], [-2.842, -4.396, 16.361], [-0.397, -3.218, 16.447], [-3.551, -1.985, 16.202], [-1.995, -6.619, 16.401], [-5.201, -5.55, 16.202], [-3.24, -9.974, 16.332], [-1.005, -8.944, 16.293], [-4.237, -7.764, 16.43], [-2.35, -12.2, 16.481], [-0.004, -11.052, 16.381], [-1.35, -14.386, 16.356], [-4.667, -13.307, 16.473], [-4.362, -3.833, 18.207], [-2.1, -2.722, 18.18], [0.213, -1.613, 18.197], [-3.556, -6.066, 18.165], [-1.204, -4.95, 18.157], [-4.859, -9.403, 18.192], [-2.585, -8.296, 18.187], [-0.345, -7.185, 18.182], [-3.944, -11.616, 18.237], [-1.644, -10.5, 18.187], [-3.013, -13.859, 18.198], [-0.754, -12.738, 18.246], [-2.799, -4.39, 20.037], [-0.517, -3.277, 20.037], [-3.712, -2.163, 20.037], [-1.886, -6.616, 20.037], [-5.082, -5.503, 20.037], [-3.256, -9.956, 20.037], [-0.973, -8.843, 20.037], [-4.169, -7.73, 20.037], [-2.343, -12.183, 20.037], [-0.06, -11.07, 20.037], [-1.43, -14.41, 20.037], [-4.626, -13.296, 20.037], [-4.397, -3.833, 21.818], [-2.115, -2.72, 21.818], [0.168, -1.607, 21.818], [-3.484, -6.06, 21.818], [-1.202, -4.947, 21.818], [-4.854, -9.4, 21.818], [-2.571, -8.286, 21.818], [-0.289, -7.173, 21.818], [-3.941, -11.626, 21.818], [-1.658, -10.513, 21.818], [-3.028, -13.853, 21.818], [-0.745, -12.74, 21.818]]}, "run_times": ["search of a film's placings with PET-MAD (120 atoms): 119 s on 16 vCPUs (AMD EPYC).", "r²SCAN+rVV10 relaxation of a slab, 5 runs (48 to 120 atoms): 28 to 252 s each on 16 vCPUs (AMD EPYC, Intel Xeon)."]}